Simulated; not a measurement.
{"series": "AlHCl* → AlCl* + H*, on the clean faces of conductors", "what_changes": "the face", "about": "These values are gathered from the members' own records, and the series may have further members that aren't given here. A pair of members is compared in the methods that have both. The methods disagree on it if two put it in opposite orders, each by more than any stated margin, and it's otherwise too close to tell if one is within that margin. Signs are counted likewise. A percentage is null where the mean size is within the margin. Agreement between methods doesn't show that they're right.", "quantities": [{"quantity": "the reaction's energy, in eV", "methods_and_checks": ["Plane-wave PAW DFT. rev-vdW-DF2 made the structures and vibrations, from starts that learned potentials proposed, and r²SCAN+rVV10, optB88-vdW and RPBE are single points on those structures. optB88-vdW is close kin to rev-vdW-DF2, so their agreement shows little, and RPBE has no dispersion, so it binds large fragments too weakly. A star marks what is adsorbed. Each fragment is alone in its cell on a clean face, where a film that grows is crowded and rough. Energies are electronic, with no zero-point energy unless they say so. Against 9 binding energies of H, O and small molecules on Ru, Rh and Ir, derived from measurements, the mean absolute error was 0.33 eV (29% of the mean size) in rev-vdW-DF2, 0.49 (43%) in r²SCAN+rVV10, 0.33 (29%) in optB88-vdW and 0.29 (25%) in RPBE. In rev-vdW-DF2, all of them were too strong. RPBE's error is mostly that of NH₃ and two alkanes, which it binds too weakly or not at all. In rev-vdW-DF2, 7 differences between them of over 0.2 eV (0.61 on average) were 25% off, and 100% had the right sign. So rev-vdW-DF2 missed our pass mark (0.2 eV and 25%, with differences under 50% off and 85% right in sign). Trends between faces are barely tested. No measured case had a halogen, a precursor or a large ligand, or was on Mo or a compound. In all 26 whole reactions that were checked against tabulated enthalpies (of metal halides, carbonyls and RuO₄), all four methods put the way from the gaseous precursor to the film too far uphill, by a mean 1.6 to 1.9 eV a molecule (47% to 57% of the mean size). Their spread doesn't show this error, and how it's shared among the steps is unknown."], "members": [{"member": "Al₃Sc(111)", "rev-vdW-DF2": -0.11, "r²SCAN+rVV10": -0.26, "optB88-vdW": -0.08, "RPBE": -0.21}, {"member": "Al₃Ta(110)", "rev-vdW-DF2": 0.63, "r²SCAN+rVV10": 0.73, "optB88-vdW": 0.62, "RPBE": 0.64}, {"member": "Al₃Ti(110)", "rev-vdW-DF2": 0.05, "r²SCAN+rVV10": 0.07, "optB88-vdW": 0.09, "RPBE": 0.12}, {"member": "Co(0001)", "rev-vdW-DF2": -0.83, "r²SCAN+rVV10": -0.88, "optB88-vdW": -0.76, "RPBE": -0.99}, {"member": "CoAl(110)", "rev-vdW-DF2": -0.17, "r²SCAN+rVV10": -0.13, "optB88-vdW": -0.15, "RPBE": -0.15}, {"member": "Cu(111)", "rev-vdW-DF2": -0.25, "r²SCAN+rVV10": -0.26, "optB88-vdW": -0.22, "RPBE": -0.27}, {"member": "D0₂₃-ZrAl₃(110)", "rev-vdW-DF2": 0.11, "r²SCAN+rVV10": 0.05, "optB88-vdW": 0.14, "RPBE": 0.09}, {"member": "Ir(111)", "note": "AlHCl* is 1.05 eV higher in rev-vdW-DF2 in the lowest pose found with no bond past the usual limit.", "rev-vdW-DF2": 0.08, "r²SCAN+rVV10": 0.12, "optB88-vdW": 0.07, "RPBE": 0.09}, {"member": "IrAl(110)", "note": "AlHCl* is 0.77 eV higher in rev-vdW-DF2 in the lowest pose found with no bond past the usual limit.", "rev-vdW-DF2": -0.14, "r²SCAN+rVV10": -0.1, "optB88-vdW": -0.15, "RPBE": -0.13}, {"member": "Mo(110)", "rev-vdW-DF2": -0.2, "r²SCAN+rVV10": -0.22, "RPBE": -0.19}, {"member": "Ni(111)", "rev-vdW-DF2": -0.88, "r²SCAN+rVV10": -0.83, "optB88-vdW": -0.81, "RPBE": -1.0}, {"member": "NiAl(100)", "rev-vdW-DF2": -0.3, "r²SCAN+rVV10": -0.26, "optB88-vdW": -0.34, "RPBE": -0.36}, {"member": "NiAl(110)", "rev-vdW-DF2": -0.17, "r²SCAN+rVV10": -0.2, "optB88-vdW": -0.14, "RPBE": -0.15}, {"member": "Ni₂Al₃(10-11)", "rev-vdW-DF2": -0.21, "r²SCAN+rVV10": -0.19, "optB88-vdW": -0.23, "RPBE": -0.3}, {"member": "Rh(111)", "note": "AlHCl* is 0.83 eV higher in rev-vdW-DF2 in the lowest pose found with no bond past the usual limit.", "rev-vdW-DF2": -0.08, "r²SCAN+rVV10": -0.05, "optB88-vdW": -0.06, "RPBE": -0.06}, {"member": "RhAl(110)", "note": "AlHCl* is 0.61 eV higher in rev-vdW-DF2 in the lowest pose found with no bond past the usual limit.", "rev-vdW-DF2": -0.15, "r²SCAN+rVV10": -0.12, "optB88-vdW": -0.13, "RPBE": -0.12}, {"member": "Ru(0001)", "rev-vdW-DF2": -0.08, "r²SCAN+rVV10": -0.05, "optB88-vdW": -0.05, "RPBE": -0.05}, {"member": "RuAl(100)", "rev-vdW-DF2": 0.62, "r²SCAN+rVV10": 0.88, "optB88-vdW": 0.57, "RPBE": 0.54}, {"member": "RuAl(110)", "rev-vdW-DF2": 0.06, "r²SCAN+rVV10": 0.06, "optB88-vdW": 0.08, "RPBE": 0.09}, {"member": "W(110)", "rev-vdW-DF2": -0.16, "r²SCAN+rVV10": -0.21, "optB88-vdW": -0.13, "RPBE": -0.16}, {"member": "γ-TiAl(110)", "rev-vdW-DF2": -0.51, "r²SCAN+rVV10": -0.55, "optB88-vdW": -0.47, "RPBE": -0.42}, {"member": "η₂-CuAl(001)", "rev-vdW-DF2": 0.19, "r²SCAN+rVV10": 0.33, "optB88-vdW": 0.16, "RPBE": 0.37}, {"member": "θ-CuAl₂(001)", "rev-vdW-DF2": 0.3, "r²SCAN+rVV10": 0.45, "optB88-vdW": 0.38, "RPBE": 0.44}, {"member": "θ-CuAl₂(101)", "rev-vdW-DF2": -0.17, "r²SCAN+rVV10": -0.32, "optB88-vdW": -0.1, "RPBE": -0.26}]}, {"quantity": "the barrier, as the rise from the reactants to the highest of them, the top and the products, in eV", "methods_and_checks": ["Plane-wave PAW DFT. rev-vdW-DF2 made the structures and vibrations, from starts that learned potentials proposed, and r²SCAN+rVV10, optB88-vdW and RPBE are single points on those structures. optB88-vdW is close kin to rev-vdW-DF2, so their agreement shows little, and RPBE has no dispersion, so it binds large fragments too weakly. A star marks what is adsorbed. Each fragment is alone in its cell on a clean face, where a film that grows is crowded and rough. Energies are electronic, with no zero-point energy unless they say so. Against 15 barriers of small molecules on Ru, Rh, Ir and NiAl, derived from measurements (three are those of functionals that match molecular beams, one of them RPBE), the mean absolute error was 0.41 eV (46% of the mean size) in rev-vdW-DF2, 0.50 (55%) in r²SCAN+rVV10, 0.35 (39%) in optB88-vdW and 0.16 (18%) in RPBE. On average rev-vdW-DF2 put the 7 from the gas 0.56 eV (77%) too low, the 5 splittings on the surface 0.29 eV (31%) too low and the 3 recombinations 0.28 eV (22%) too high. In rev-vdW-DF2, 29 differences between them of over 0.2 eV (0.87 on average) were 58% off, and 86% had the right sign. So rev-vdW-DF2 missed our pass mark (0.2 eV and 25%, with differences under 50% off and 85% right in sign). RPBE met it. Trends between faces are barely tested. No measured case had a halogen, a precursor or a large ligand, or was on Mo or a silicide. In all 26 whole reactions that were checked against tabulated enthalpies (of metal halides, carbonyls and RuO₄), all four methods put the way from the gaseous precursor to the film too far uphill, by a mean 1.6 to 1.9 eV a molecule (47% to 57% of the mean size). Their spread doesn't show this error, and how it's shared among the steps is unknown."], "members": [{"member": "Al₃Sc(111)", "rev-vdW-DF2": 0.42, "r²SCAN+rVV10": 0.33, "optB88-vdW": 0.46, "RPBE": 0.35}, {"member": "Al₃Ta(110)", "rev-vdW-DF2": 0.63, "r²SCAN+rVV10": 0.73, "optB88-vdW": 0.62, "RPBE": 0.64}, {"member": "Al₃Ti(110)", "rev-vdW-DF2": 0.35, "r²SCAN+rVV10": 0.4, "optB88-vdW": 0.37, "RPBE": 0.35}, {"member": "Co(0001)", "note": "The saddle's mode hardly changes the reacting Al–H distance, so it's mainly another motion, such as a turn, a slide or an approach to the slab.", "rev-vdW-DF2": 0.21, "r²SCAN+rVV10": 0.21, "RPBE": 0.02}, {"member": "CoAl(110)", "rev-vdW-DF2": 0.01, "r²SCAN+rVV10": 0.02, "optB88-vdW": 0.02, "RPBE": 0.02}, {"member": "Cu(111)", "rev-vdW-DF2": 0.05, "r²SCAN+rVV10": 0.05, "optB88-vdW": 0.06, "RPBE": 0.04}, {"member": "D0₂₃-ZrAl₃(110)", "rev-vdW-DF2": 0.27, "r²SCAN+rVV10": 0.31, "optB88-vdW": 0.28, "RPBE": 0.26}, {"member": "Ir(111)", "note": "The Al–H distance is already 2.13 Å in the minimum before this saddle, as such a bond is stretched in the reactant too. AlHCl* is 1.05 eV higher in rev-vdW-DF2 in the lowest pose found with no bond past the usual limit.", "rev-vdW-DF2": 0.16, "r²SCAN+rVV10": 0.19, "optB88-vdW": 0.19}, {"member": "IrAl(110)", "note": "The Al–H distance is already 2.13 Å in the minimum before this saddle, as such a bond is stretched in the reactant too. AlHCl* is 0.77 eV higher in rev-vdW-DF2 in the lowest pose found with no bond past the usual limit.", "rev-vdW-DF2": 0.12, "r²SCAN+rVV10": 0.14, "optB88-vdW": 0.14, "RPBE": 0.13}, {"member": "Mo(110)", "r²SCAN+rVV10": 0.22, "optB88-vdW": 0.19}, {"member": "Ni(111)", "note": "The saddle's mode hardly changes the reacting Al–H distance, so it's mainly another motion, such as a turn, a slide or an approach to the slab.", "rev-vdW-DF2": 0.23, "r²SCAN+rVV10": 0.25, "optB88-vdW": 0.21, "RPBE": 0.08}, {"member": "NiAl(100)", "rev-vdW-DF2": 0.37, "r²SCAN+rVV10": 0.46, "optB88-vdW": 0.36, "RPBE": 0.34}, {"member": "NiAl(110)", "rev-vdW-DF2": 0.06, "r²SCAN+rVV10": 0.06, "optB88-vdW": 0.08, "RPBE": 0.07}, {"member": "Ni₂Al₃(10-11)", "rev-vdW-DF2": 0.35, "r²SCAN+rVV10": 0.38, "optB88-vdW": 0.33, "RPBE": 0.37}, {"member": "Rh(111)", "note": "The Al–H distance is already 2.10 Å in the minimum before this saddle, as such a bond is stretched in the reactant too. AlHCl* is 0.83 eV higher in rev-vdW-DF2 in the lowest pose found with no bond past the usual limit.", "rev-vdW-DF2": 0.02, "r²SCAN+rVV10": 0.03, "optB88-vdW": 0.03, "RPBE": 0.03}, {"member": "RhAl(110)", "note": "The Al–H distance is already 2.04 Å in the minimum before this saddle, as such a bond is stretched in the reactant too. AlHCl* is 0.61 eV higher in rev-vdW-DF2 in the lowest pose found with no bond past the usual limit.", "rev-vdW-DF2": 0.01, "r²SCAN+rVV10": 0.02, "optB88-vdW": 0.02, "RPBE": 0.02}, {"member": "Ru(0001)", "rev-vdW-DF2": 0.04, "r²SCAN+rVV10": 0.06, "optB88-vdW": 0.05, "RPBE": 0.05}, {"member": "RuAl(100)", "rev-vdW-DF2": 0.87, "r²SCAN+rVV10": 1.16, "optB88-vdW": 0.8, "RPBE": 0.88}, {"member": "RuAl(110)", "rev-vdW-DF2": 0.06, "r²SCAN+rVV10": 0.06, "optB88-vdW": 0.08, "RPBE": 0.09}, {"member": "W(110)", "note": "On the lowest proposed path DFT found no saddle, and its start relaxed straight to the products.", "rev-vdW-DF2": 0.04, "r²SCAN+rVV10": 0.01, "optB88-vdW": 0.07, "RPBE": 0.06}, {"member": "γ-TiAl(110)", "note": "In DFT a rough band between a minimum of the reactants and one of the products showed no saddle above both, so the top is the highest minimum on it.", "rev-vdW-DF2": 0.06, "r²SCAN+rVV10": 0.09, "optB88-vdW": 0.1, "RPBE": 0.15}, {"member": "η₂-CuAl(001)", "rev-vdW-DF2": 0.7, "r²SCAN+rVV10": 0.75, "optB88-vdW": 0.78, "RPBE": 0.93}, {"member": "θ-CuAl₂(001)", "rev-vdW-DF2": 0.56, "r²SCAN+rVV10": 0.63, "optB88-vdW": 0.61, "RPBE": 0.59}, {"member": "θ-CuAl₂(101)", "rev-vdW-DF2": 0.33, "r²SCAN+rVV10": 0.24, "optB88-vdW": 0.41, "RPBE": 0.27}]}]}